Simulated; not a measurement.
{"formula": "Li4Y3NpTe8", "space_group": "R-3m", "property": "band gap", "method": {"name": "HSE06, without phonons or spin–orbit coupling", "program": "dft", "known_error": "We have no test on such magnets, and in our tests on four magnetic dioxides of actinides HSE06 missed the measured gap by 0.3 eV on average."}, "notes": ["Whether the gap is direct is left open, since the calculated cell is nearly 4 copies of a smaller one, whose bands it folds together.", "Spin–orbit coupling, which is left out, splits the 5f bands of neptunium, and may change this gap markedly.", "HSE06 with spin–orbit coupling isn't set up here for magnets.", "The remaining notes are on the crystal's structure and ground state.", "A partly filled 5f shell has several states in r²SCAN, and a calculation can end in one that is up to 0.1 eV per atom above the lowest, with another gap and another ranking of the magnetic orders.", "The ground state's moments on neptunium are the spins alone, without the orbital moments that spin–orbit coupling brings. The real moments on neptunium, and their order, may be quite different, or they may vanish.", "The ground state's two gaps alone don't show whether spin–orbit coupling has inverted the bands.", "r²SCAN+rVV10 can choose the wrong magnetic order, or give one to a crystal that really has none."], "caution": "The crystal's structure or ground state is in some doubt; see the notes after the results.", "values": {"band_gap_eV": 1.22, "gap_type": null, "least_direct_gap_eV": null, "band_gap_with_spin_orbit_eV": null}, "structure": {"cell": {"a": 8.71, "c": 21.026}, "sites": [["Li", "3a", 0, 0, 0], ["Li", "9e", 0.5, 0, 0], ["Y", "9d", 0.5, 0, 0.5], ["Np", "3b", 0, 0, 0.5], ["Te", "6c", 0, 0, 0.2516], ["Te", "18h", 0.1637, 0.8363, 0.0809]], "relaxed_in": "r²SCAN+rVV10", "starting_structure": "a calculated one from the Alexandria database"}, "ground_state": {"method": "r²SCAN+rVV10", "program": "dft", "energy_above_hull_meV_per_atom": null, "band_gap_eV": 0.72, "band_gap_with_spin_orbit_eV": 0.48, "magnetic_order": "ferromagnetic", "kind_of_order_is_decided_in_this_method": false}, "notes_on_the_results": {"notes": ["The remaining notes are on the crystal's structure and ground state.", "The magnetic order is undecided, since the states that were compared may fill their orbitals differently.", "A run with spin–orbit coupling can settle in several states, so it was started both afresh and from the saved density of a run without the coupling. The start from the density gives the values with the coupling, since it ended 298 meV per Np atom below the fresh start, which had no gap, or one under 0.05 eV. These starts can't rule out a still lower state. Each run that read the density was on the DFT code, and its time includes a repeat of the run that saved it."]}, "run_times": {"this_property": ["HSE06 single point with band energies, 2 runs (16 atoms, 16 k-points, bands at 2 k-points, spin-polarised): 2.9 to 3.7 min each on 16 vCPUs (Intel Xeon).", "PBEsol+U single point, 2 runs (16 atoms, 9 k-points, spin-polarised): 20 to 35 s each on 4 vCPUs (Intel Xeon).", "PBEsol+U search for the lowest filling of the orbitals (16 atoms, 9 k-points, spin-polarised, light settings): 35 s on 4 vCPUs (Intel Xeon).", "Together these used 1.9 vCPU-hours."]}}